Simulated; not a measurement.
{"formula": "Rb3SrHg2F9", "space_group": "P-3m1", "property": "band gap", "method": {"name": "HSE06, without phonons or spin–orbit coupling, but for the values that name the coupling", "program": "dft", "known_error": "In our tests on 150 semiconductors to which it gave 1 to 4 eV, HSE06 missed the measured gap by 0.3 eV on average, and was up to about 1 eV too narrow in ionic ones."}, "notes": ["The change that spin–orbit coupling makes to the gap is from HSE06 made self-consistent with it.", "In our tests on 16 gaps under 4 eV, HSE06 with the coupling was 0.2 eV narrower than measured on average, and it can be 1 eV narrower in an ionic crystal."], "values": {"band_gap_eV": 3.94, "gap_type": "direct", "valence_top_at": "Γ", "conduction_bottom_at": "Γ", "least_direct_gap_eV": 3.94, "band_gap_with_spin_orbit_eV": 3.82, "least_direct_gap_with_spin_orbit_eV": 3.82}, "structure": {"cell": {"a": 6.454, "c": 8.141}, "sites": [["Rb", "1a", 0, 0, 0], ["Rb", "2d", "1/3", "2/3", 0.2865], ["Sr", "1b", 0, 0, 0.5], ["Hg", "2d", "1/3", "2/3", 0.8325], ["F", "3e", 0.5, 0, 0], ["F", "6i", 0.1637, 0.8363, 0.6823]], "relaxed_in": "r²SCAN", "starting_structure": "a calculated one from the Alexandria database"}, "ground_state": {"method": "r²SCAN", "program": "dft", "energy_above_hull_meV_per_atom": 36, "band_gap_eV": 2.68, "band_gap_with_spin_orbit_eV": 2.56, "magnetic_order": "none"}, "notes_on_the_results": {"notes": ["The valence bands are as high at L, to within 0.01 eV."]}, "run_times": {"this_property": ["HSE06 single point with band energies, 2 runs (15 atoms): 14 s (18 k-points, bands at 1 k-point) and 42 s (36 k-points, bands at 4 k-points) on 16 vCPUs (Intel Xeon).", "HSE06+SOC single point with band energies (15 atoms, 18 k-points, bands at 1 k-point): 95 s on 16 vCPUs (Intel Xeon).", "Together these used 40 vCPU-minutes."]}}